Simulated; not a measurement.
{"formula": "W2Te3Se", "space_group": "P-6m2", "property": "Bader charges", "method": {"name": "r²SCAN+rVV10, with Bader's analysis of the density", "program": "our DFT code", "known_error": "In our tests on over 100 crystals, our DFT code's and VASP's mean charges of an element differed by 0.01 e in the median, and by about 0.3 e at most, in perchlorates, where our DFT code's match a calculation with all the electrons."}, "notes": ["Sites are numbered by element in the order of the structure's list, and are given only where an element's atoms differ by 0.05 e or more.", "A Bader charge is not an oxidation state: in a salt it's usually smaller, and in an alloy it also counts how the atoms share the space.", "Our own script averages the atoms' charges, and gives any maximum of the density on a bond between two like atoms of a non-metal or metalloid to those atoms.", "The values leave out spin–orbit coupling.", "The remaining notes are on the crystal's structure and ground state.", "The ground state's two gaps alone don't show whether spin–orbit coupling has inverted the bands.", "With spin–orbit coupling a gap in r²SCAN+rVV10 is usually too narrow, unless the bands are inverted, so it needn't be nearer the real one than the gap without."], "caution": "The crystal's structure or ground state is in some doubt; see the notes after the results.", "values": {"mean_charges_e": {"W": 0.83, "Te": -0.35, "Se": -0.62}, "charges_of_unlike_sites_e": {"W1": 1.22, "W2": 0.71, "W3": 0.71}, "mean_basin_volumes_Å3": {"W": 16.2, "Te": 29.3, "Se": 25.8}}, "structure": {"cell": {"a": 3.473, "c": 27.937}, "sites": [["W", "1a", 0, 0, 0], ["W", "1b", 0, 0, 0.5], ["W", "2h", "1/3", "2/3", 0.2433], ["Te", "2g", 0, 0, 0.1779], ["Te", "2g", 0, 0, 0.3086], ["Te", "2h", "1/3", "2/3", 0.4347], ["Se", "2h", "1/3", "2/3", 0.0576]], "relaxed_in": "r²SCAN+rVV10", "starting_structure": "a calculated one from the Alexandria database"}, "ground_state": {"method": "r²SCAN+rVV10", "program": "our DFT code", "energy_above_hull_meV_per_atom": 49, "magnetic_order": "none"}, "notes_on_the_results": {"notes": ["The remaining notes are on the crystal's structure and ground state.", "Another structure of this formula, one from OQMD in space group Pm, lies 32 meV per atom below the crystal.", "In r²SCAN+rVV10, a gap as narrow as this crystal's is often half the real one, or less."]}, "run_times": {"this_property": ["Our DFT code, r²SCAN+rVV10 single point with Bader charges (12 atoms, 242 k-points): 55 s on 4 vCPUs (AMD EPYC)."]}}